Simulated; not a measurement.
{"formula": "Ba2BiScO5", "space_group": "Cmc2_1", "property": "spontaneous polarisation and its reversal", "method": {"name": "r²SCAN, by the Berry phase along a path from a relaxed non-polar structure, at 0 K", "program": "The DFT code, with our own scripts for that structure, the path, the branch and the barrier", "known_error": "In our tests on 22 ferroelectric phases, the polarisation at 0 K was typically 28% from the one measured at finite temperature and usually too high, by half or more in all five with barriers under 5 meV per atom. At worst it was 6.6 times the measured one in SrBi₂Ta₂O₉ and 3.5 times in Sn₂P₂S₆, or 1.9 and 2.3 times other published values, which we took up only after seeing those misses. No measurement tests the barrier or the field."}, "notes": ["The polarisation is the change from the reference, a non-polar structure halfway to the reversed crystal, on the one branch that the Berry phase follows over 6 points of a path from there to the crystal, which are interpolated and not relaxed. It is the charge that this route carries, and one that moves other atoms, or turns whole molecules, can give another size or the opposite sign.", "The reference was relaxed with its symmetry held, and is given with its own axes, origin and order of sites.", "The shifts of the crystal's sites run from the reference to the crystal, and are measured from the mean of the O atoms.", "The reference is the top of the path. Another route could be easier.", "The ideal field comes from the path's steepest slope of the energy against the polarisation, with the whole crystal turning over at once. Real crystals switch at far lower fields, by moving the walls between domains, if they don't break down first.", "Of three far references that were found, DFT was given only the two that a learned potential, PET-OMat, chose after relaxing each itself. No value here is the potential's.", "References were sought only in the crystal's primitive cell. An antipolar order that needs a larger cell wasn't tried, and could lie far lower, even below the crystal.", "Where a cation has a lone pair, as Pb, Bi and Sn can, r²SCAN can greatly overstate the polar distortion, as it did in PbTiO₃ and Sn₂P₂S₆.", "The values leave out spin–orbit coupling.", "The remaining notes are on the crystal's structure and ground state.", "With spin–orbit coupling a gap in r²SCAN is usually too narrow, so it needn't be nearer the real one than the gap without."], "caution": "Some of these results are doubtful; see the notes after them.", "structure": {"cell": {"a": 3.636, "b": 15.029, "c": 11.19}, "sites": [["Ba", "4a", 0, 0.1057, 0], ["Ba", "4a", 0, 0.1351, 0.3874], ["Bi", "4a", 0, 0.2118, 0.6801], ["Sc", "4a", 0, 0.4712, 0.2291], ["O", "4a", 0, 0.0655, 0.6557], ["O", "4a", 0, 0.286, 0.0397], ["O", "4a", 0, 0.3293, 0.3048], ["O", "4a", 0, 0.3995, 0.6796], ["O", "4a", 0, 0.4932, 0.8986]], "relaxed_in": "r²SCAN", "starting_structure": "a calculated one from the Alexandria database"}, "values": {"spontaneous_polarisation_μC_per_cm2": 41.5, "switching_barrier_upper_bound_meV_per_atom": 93.8, "polar_well_depth_upper_bound_meV_per_atom": 93.8, "ideal_switching_field_upper_bound_MV_per_cm": 33.6, "its_components_along_the_axes_μC_per_cm2": {"c": 41.5}, "quanta_between_branches_μC_per_cm2": {"c": 58.6}, "shifts_along_the_polarisation_Å": {"Ba1": 0.42, "Ba2": 0.21, "Bi": 0.16, "Sc": 0.71, "O1": -0.11, "O2": 0.15, "O3": -0.01, "O4": 0.16, "O5": -0.19}, "reference_band_gap_eV": 2.46, "reference_energy_above_the_crystal_meV_per_atom": 93.8, "reference_structure": {"space_group": "Cmcm", "cell": {"a": 3.685, "b": 15.838, "c": 10.254}, "sites": [["Ba", "8f", 0, 0.3813, 0.0468], ["Bi", "4c", 0, 0.7173, 0.25], ["Sc", "4c", 0, 0.0254, 0.25], ["O", "4a", 0, 0, 0], ["O", "4c", 0, 0.5756, 0.25], ["O", "4c", 0, 0.9044, 0.25], ["O", "8f", 0, 0.1951, 0.1103]]}}, "ground_state": {"method": "r²SCAN", "program": "dft", "energy_above_hull_meV_per_atom": 99, "magnetic_order": "none"}, "notes_on_the_results": {"notes": ["The path has a gap at every point that was calculated.", "The search went on to far references, which take a large shear, or a shift of over 1.2 Å for some atom or 0.56 Å as a root mean square. Their paths' values are printed only for comparison, since a real crystal may well not switch by so long a route.", "A far one, in space group Cccm, lies 294 meV per atom above the crystal. Its unrelaxed path's barrier is 294 meV per atom, and it carries 41.5 μC/cm².", "A far one, in space group C2/c, lies 130 meV per atom above the crystal. It gives no firm polarisation, since it has no gap, or one under 0.15 eV, in r²SCAN (whose gaps are usually too narrow). Followed across the little gap that is left, its path gives a polarisation of 17.1 μC/cm² along −c and a barrier of at most 159 meV per atom, which are too unsure to be given as values.", "The remaining notes are on the crystal's structure and ground state.", "Without spin–orbit coupling, a wide gap in r²SCAN of an oxide of Bi is typically within about 10% of the measured edge of absorption."]}, "run_times": {"this_property": ["r²SCAN relaxation, 6 runs (18 atoms): from 8 s (48 k-points, 2 steps) to 16 s (40 k-points, 9 steps) on 16 vCPUs (AMD EPYC), summing to 65 s.", "r²SCAN single point, 2 runs (18 atoms, 144 k-points): 22 to 26 s each on 4 vCPUs (AMD EPYC).", "r²SCAN single point (18 atoms, 135 k-points): 13 s on 16 vCPUs (AMD EPYC).", "r²SCAN single point with band energies, 6 runs (18 atoms): from 9 s (40 k-points, bands at 43 k-points) to 24 s (80 k-points, bands at 150 k-points) on 16 vCPUs (AMD EPYC), summing to 82 s.", "r²SCAN single point with band energies, 4 runs (18 atoms): from 16 s (48 k-points, bands at 7 k-points) to 27 s (40 k-points, bands at 22 k-points) on 4 vCPUs (AMD EPYC), summing to 86 s.", "r²SCAN single point with Berry-phase polarisation, 6 runs (18 atoms, 147 k-points): 27 to 40 s each on 4 vCPUs (AMD EPYC), summing to 3.6 min.", "r²SCAN single point with Berry-phase polarisation, 20 runs (18 atoms): from 9 s to 30 s (both of those: 147 k-points) on 16 vCPUs (AMD EPYC), summing to 6.1 min.", "The learned potential PET-OMat, screening of polarisation-switching paths (18 atoms, 3 paths): 18 s on 4 vCPUs (Intel Xeon).", "Together these used 2.7 vCPU-hours."]}}